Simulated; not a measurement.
{"material": "amorphous SiO₂/largely crystalline HfO₂ with an oxide layer of Ga, at 10.9×10¹⁴ cations/cm²", "family": "thinner and thicker dipole layers between amorphous silica and largely crystalline hafnia", "design": {"dopant": "Ga", "codopant": null, "share": 50, "cations": 12}, "added_cations_1e14_per_cm2": {"Ga": 10.88}, "method": "Learned potentials made this structure. NEP89 quenched the two films, and PET-MAD relaxed them, and then, with every mass set to 25 u, melted the middle of the stack at 5000 K, held it at 3200 K for 4.5 ps, cooled it to 1400 K in 9 ps and then to 100 K, and relaxed it. r²SCAN at 500 eV (PAW, Γ point, dipole correction) then relaxed it for up to 12 steps, towards 0.12 eV/Å. Atoms tagged 0 stayed where the potentials put them, and those tagged 2 moved as one body. The undoped stacks' and crystalline oxides' values were calculated beforehand in the DFT code, with the same PAW files. A threshold shift is the vacuum step of a blank, which is the same stack with a layer of HfO₂, less this stack's. The blank's layer has as many cations as this one. What HSE06 adds to the blank is taken from a blank with eight. No cell was tested for whether bonds still join the silica to the hafnia.", "check_against_measurements": "At this dose the method failed its check. With La, Al and Y, mean shifts from the blank were 0.37 V off, where predicting no shift gives 0.29, though the three came out in the measured order. From the stack with no layer, which wasn't the check's zero, they were 0.20 V off. The measured values were interpolated or scaled from other doses, and the other elements and quantities are unchecked at this one. No measured shift was compared for Ga.", "limits": "There is no silicon channel, gate metal or fixed charge, and the layer was put at the interface by hand. The potentials have no explicit long-range electrostatics. PET-MAD's energies favour large dipoles more than r²SCAN's do, so it probably exaggerates differences between layers. The slab's free faces can set its gap. The melt's height is fixed by an assumed volume for each oxide, which the added thickness mostly repeats.", "note": "This is one small glass. Its step scatters from glass to glass by 0.6 to 1.2 V, depending on the layer, so only the mean of many is a prediction. A state's shares are as the DFT code divides it among the atoms, and another division would give other shares.", "zero_of_the_shifts": "The blank only adds HfO₂ to HfO₂, which should shift nothing, yet its vacuum step lies 0.41 ± 0.05 V from that of the stack with no layer, for an unknown cause. So the zero of these shifts is unsure by about that much, and those from the blank were mostly more negative than the measured ones.", "threshold_shift_of_all_cells_V": {"mean": 0.132, "standard_error": 0.076, "cells": 128, "mean_from_the_stack_with_no_layer": 0.542}, "r2SCAN": {"vacuum_step_hafnia_less_silica_eV": -1.551, "slab_gap_eV": 3.702, "highest_filled_state_shares": {"O": 0.95, "Si": 0.0, "Hf": 0.02, "Ga": 0.03}, "lowest_empty_state_shares": {"O": 0.56, "Si": 0.02, "Hf": 0.09, "Ga": 0.32}, "threshold_shift_V": 0.198, "largest_force_left_eV_per_angstrom": 0.116, "dopants": {"Ga": {"effective_coordination_number": 4.04, "oxygen_bond_angstrom": 1.865, "share_of_its_oxygens_on_Si": 0.29, "share_of_its_oxygens_on_Hf": 0.56}}, "Si_O_Si_bridges": 43, "oxygens_on_one_Si": 10, "O_O_bonds": 0}, "structure_from_the_learned_potentials": {"cell_angstrom": [10.5, 10.5, 30.0], "elements": "O O O O Si Si O Si Si Si Si O O Si O O O O Si O O O Si O O O Si Si O Si Si Si Si O O O O Si O O O Si O Si O O O O Si O O O O O O Si Si O Si O O O O O Si O O O O Si O O Hf O O O O O O O O O O O O O O Hf O Hf O Hf O O Hf O O O O O Hf Hf O Hf O O O O O Hf O Hf Hf Hf O Hf O Hf O Hf O O O O O O Hf Hf Hf O Hf O O O Hf Hf Hf O O O O Hf Hf O Ga O O O O O O O O Ga O Ga O Ga O O O O O Ga O Ga Ga O Ga Ga O Ga Ga Ga", "tags": "111001101011111101001001001001000101011101111011100000110100111010100101112111121122211222112212121121212222222112221212121211122212112121121112111111111111111111111111111111", "positions_angstrom": [[9.699, 5.627, 11.944], [2.06, 4.43, 14.458], [8.844, 5.901, 17.4], [1.158, 9.436, 7.436], [10.282, 9.322, 8.242], [7.283, 3.116, 14.315], [3.521, 2.544, 12.715], [3.871, 9.848, 6.75], [0.295, 1.704, 11.422], [7.702, 5.45, 6.702], [4.276, 0.053, 9.552], [3.609, 7.134, 10.573], [10.298, 4.551, 9.304], [0.912, 5.242, 15.233], [1.626, 7.002, 12.323], [10.083, 2.933, 12.212], [6.388, 6.367, 6.503], [9.723, 0.464, 11.378], [8.786, 3.986, 9.095], [4.925, 8.612, 6.58], [0.969, 2.384, 10.05], [4.45, 1.598, 9.072], [5.206, 7.167, 7.263], [8.094, 9.026, 10.558], [5.641, 7.363, 8.828], [8.546, 9.056, 5.662], [3.232, 6.98, 12.153], [4.771, 2.083, 7.559], [7.656, 3.997, 5.967], [1.243, 4.073, 9.848], [1.164, 9.407, 5.824], [3.706, 4.853, 8.159], [9.131, 0.048, 6.065], [4.792, 5.047, 9.44], [3.899, 6.18, 7.223], [8.214, 3.785, 10.589], [9.299, 10.493, 7.695], [9.012, 4.139, 11.986], [6.135, 7.245, 11.123], [3.917, 5.626, 12.687], [9.624, 7.906, 7.782], [9.591, 9.352, 11.097], [1.71, 4.473, 11.311], [6.532, 8.835, 10.846], [5.658, 9.75, 9.808], [0.422, 7.996, 5.416], [3.496, 0.237, 10.957], [5.84, 2.612, 13.895], [5.044, 6.554, 10.074], [3.931, 3.467, 7.327], [6.352, 2.299, 7.426], [4.395, 0.877, 6.515], [0.125, 0.099, 5.359], [2.744, 9.601, 5.566], [10.452, 0.986, 16.119], [3.067, 1.016, 12.298], [9.46, 7.758, 6.146], [0.058, 6.263, 14.262], [7.792, 2.586, 6.773], [8.871, 6.288, 5.926], [8.2, 1.872, 14.721], [6.214, 9.595, 12.253], [7.953, 4.067, 13.187], [8.246, 1.367, 5.783], [5.016, 9.353, 13.256], [8.867, 2.793, 7.984], [9.907, 8.268, 12.292], [2.251, 5.004, 8.857], [7.91, 5.144, 8.307], [0.064, 6.805, 12.694], [3.472, 9.816, 8.338], [0.082, 9.196, 9.817], [1.879, 9.591, 19.162], [8.446, 6.09, 21.052], [1.43, 9.513, 24.638], [3.629, 7.84, 15.966], [3.363, 7.619, 18.868], [7.945, 4.409, 19.294], [5.587, 3.387, 18.3], [6.673, 6.015, 24.641], [5.689, 6.102, 20.12], [3.12, 2.537, 20.72], [1.745, 7.763, 22.822], [9.488, 9.518, 24.589], [9.484, 6.022, 24.596], [1.5, 9.404, 14.451], [0.881, 0.831, 19.184], [5.525, 0.766, 24.21], [4.275, 4.273, 22.628], [8.117, 6.019, 23.119], [3.155, 9.467, 20.919], [4.501, 7.717, 20.585], [4.275, 0.766, 22.624], [7.001, 4.268, 22.826], [9.664, 4.361, 20.554], [7.0, 0.767, 22.825], [3.158, 6.04, 20.986], [4.231, 6.025, 24.587], [0.445, 6.061, 20.755], [3.316, 4.604, 18.909], [5.529, 4.267, 24.213], [4.608, 0.72, 20.518], [6.999, 7.767, 22.828], [4.518, 4.283, 20.422], [1.748, 0.766, 22.821], [9.527, 0.767, 22.635], [9.487, 2.517, 24.59], [6.674, 9.517, 24.641], [1.746, 4.269, 22.816], [2.863, 9.515, 23.105], [4.232, 9.518, 24.578], [9.893, 0.742, 20.601], [7.24, 9.641, 19.083], [0.282, 0.765, 24.216], [9.526, 4.269, 22.636], [5.525, 7.766, 24.214], [0.605, 4.281, 19.006], [0.283, 4.266, 24.217], [8.132, 7.787, 19.057], [0.28, 7.764, 24.22], [8.388, 9.49, 20.976], [1.429, 6.012, 24.64], [5.916, 0.902, 18.853], [1.43, 2.519, 24.633], [5.663, 2.574, 20.735], [8.382, 2.528, 21.015], [3.101, 9.656, 15.467], [2.866, 6.017, 23.108], [8.115, 9.517, 23.118], [4.232, 2.518, 24.578], [7.261, 2.463, 19.318], [6.674, 2.517, 24.637], [0.317, 2.6, 20.86], [4.742, 0.641, 16.2], [8.117, 2.517, 23.116], [9.661, 7.738, 20.533], [2.864, 2.518, 23.103], [5.803, 8.791, 17.738], [8.49, 0.746, 19.179], [9.528, 7.764, 22.635], [0.581, 7.665, 18.767], [1.822, 5.919, 19.252], [4.18, 1.966, 17.599], [4.274, 7.765, 22.625], [5.709, 4.436, 16.717], [1.901, 9.709, 17.094], [7.235, 4.164, 15.654], [5.892, 6.089, 17.435], [5.707, 9.378, 20.465], [5.585, 9.136, 14.72], [7.691, 10.35, 16.948], [9.623, 8.554, 16.265], [2.604, 1.533, 15.187], [7.278, 6.112, 18.916], [3.972, 0.178, 13.45], [1.225, 2.342, 16.09], [1.175, 6.06, 16.621], [4.592, 7.432, 17.387], [3.912, 8.241, 12.927], [1.474, 1.051, 12.337], [8.481, 2.665, 17.528], [3.456, 0.5, 18.896], [0.422, 9.399, 20.646], [8.66, 1.26, 16.354], [2.219, 2.525, 17.655], [2.744, 4.258, 12.748], [4.213, 2.285, 14.576], [0.008, 3.887, 15.774], [10.197, 7.135, 17.148], [1.596, 2.62, 19.466], [4.351, 3.436, 16.051], [0.385, 9.702, 15.846], [6.123, 9.875, 16.261], [8.89, 4.242, 16.732]]}, "structure_after_r2SCAN": {"cell_angstrom": [10.5, 10.5, 30.0], "elements": "O O O O Si Si O Si Si Si Si O O Si O O O O Si O O O Si O O O Si Si O Si Si Si Si O O O O Si O O O Si O Si O O O O Si O O O O O O Si Si O Si O O O O O Si O O O O Si O O Hf O O O O O O O O O O O O O O Hf O Hf O Hf O O Hf O O O O O Hf Hf O Hf O O O O O Hf O Hf Hf Hf O Hf O Hf O Hf O O O O O O Hf Hf Hf O Hf O O O Hf Hf Hf O O O O Hf Hf O Ga O O O O O O O O Ga O Ga O Ga O O O O O Ga O Ga Ga O Ga Ga O Ga Ga Ga", "tags": "111001101011111101001001001001000101011101111011100000110100111010100101112111121122211222112212121121212222222112221212121211122212112121121112111111111111111111111111111111", "positions_angstrom": [[9.584, 5.722, 11.956], [1.807, 4.646, 14.523], [8.57, 6.243, 17.44], [1.158, 9.436, 7.436], [10.282, 9.322, 8.242], [7.091, 3.348, 14.37], [3.324, 2.699, 12.784], [3.871, 9.848, 6.75], [0.196, 1.81, 11.465], [7.702, 5.45, 6.702], [4.178, 0.09, 9.594], [3.55, 7.176, 10.591], [10.278, 4.596, 9.277], [0.68, 5.512, 15.291], [1.493, 7.112, 12.299], [9.996, 3.036, 12.278], [6.388, 6.367, 6.503], [9.619, 0.584, 11.349], [8.786, 3.986, 9.095], [4.925, 8.612, 6.58], [0.92, 2.469, 10.114], [4.45, 1.598, 9.072], [5.206, 7.167, 7.263], [7.961, 9.156, 10.619], [5.641, 7.363, 8.828], [8.546, 9.056, 5.662], [3.109, 7.087, 12.164], [4.771, 2.083, 7.559], [7.656, 3.997, 5.967], [1.211, 4.146, 9.862], [1.164, 9.407, 5.824], [3.706, 4.853, 8.159], [9.131, 0.048, 6.065], [4.756, 5.084, 9.465], [3.899, 6.18, 7.223], [8.197, 3.809, 10.587], [9.299, 10.493, 7.695], [8.912, 4.228, 12.013], [6.056, 7.283, 11.169], [3.754, 5.758, 12.795], [9.624, 7.906, 7.782], [9.48, 9.472, 11.088], [1.613, 4.608, 11.324], [6.426, 8.886, 10.984], [5.5, 9.752, 9.967], [0.422, 7.996, 5.416], [3.354, 0.399, 10.962], [5.648, 2.826, 13.96], [4.992, 6.604, 10.085], [3.931, 3.467, 7.327], [6.352, 2.299, 7.426], [4.395, 0.877, 6.515], [0.125, 0.099, 5.359], [2.744, 9.601, 5.566], [10.242, 1.312, 16.264], [2.935, 1.161, 12.324], [9.46, 7.758, 6.146], [-0.133, 6.496, 14.264], [7.792, 2.586, 6.773], [8.871, 6.288, 5.926], [7.989, 2.124, 14.864], [6.112, 9.602, 12.421], [7.806, 4.188, 13.179], [8.246, 1.367, 5.783], [4.829, 9.474, 13.35], [8.867, 2.793, 7.984], [9.788, 8.397, 12.282], [2.251, 5.004, 8.857], [7.91, 5.144, 8.307], [-0.074, 6.94, 12.68], [3.472, 9.816, 8.338], [-0.012, 9.256, 9.832], [1.616, 9.998, 19.272], [8.162, 6.484, 21.177], [1.145, 9.923, 24.762], [3.33, 8.106, 16.122], [3.08, 8.018, 19.002], [7.674, 4.803, 19.404], [5.346, 3.743, 18.329], [6.387, 6.424, 24.764], [5.403, 6.523, 20.201], [2.832, 2.952, 20.848], [1.459, 8.172, 22.945], [9.202, 9.928, 24.712], [9.199, 6.432, 24.719], [1.315, 9.69, 14.565], [0.616, 1.235, 19.301], [5.24, 1.175, 24.333], [3.989, 4.682, 22.752], [7.831, 6.428, 23.242], [2.867, 9.871, 21.042], [4.219, 8.133, 20.712], [3.989, 1.175, 22.747], [6.715, 4.677, 22.949], [9.388, 4.75, 20.679], [6.714, 1.176, 22.948], [2.881, 6.452, 21.119], [3.945, 6.435, 24.71], [0.161, 6.459, 20.895], [3.049, 5.021, 19.036], [5.243, 4.676, 24.336], [4.332, 1.132, 20.642], [6.713, 8.177, 22.951], [4.231, 4.697, 20.55], [1.462, 1.175, 22.944], [9.242, 1.176, 22.758], [9.201, 2.926, 24.713], [6.388, 9.927, 24.764], [1.46, 4.679, 22.939], [2.577, 9.924, 23.228], [3.946, 9.927, 24.702], [9.619, 1.14, 20.717], [6.955, 10.022, 19.212], [-0.003, 1.174, 24.339], [9.241, 4.679, 22.759], [5.239, 8.176, 24.337], [0.34, 4.68, 19.137], [-0.003, 4.675, 24.34], [7.839, 8.153, 19.16], [-0.005, 8.173, 24.343], [8.105, 9.878, 21.088], [1.144, 6.421, 24.763], [5.646, 1.286, 18.965], [1.144, 2.928, 24.756], [5.376, 2.988, 20.816], [8.094, 2.926, 21.126], [2.904, 9.936, 15.585], [2.58, 6.426, 23.231], [7.829, 9.926, 23.241], [3.947, 2.927, 24.701], [6.994, 2.855, 19.41], [6.388, 2.926, 24.76], [0.041, 2.995, 20.973], [4.551, 0.932, 16.294], [7.832, 2.926, 23.239], [9.37, 8.122, 20.645], [2.578, 2.928, 23.226], [5.517, 9.124, 17.879], [8.217, 1.132, 19.293], [9.242, 8.173, 22.758], [0.282, 8.002, 18.848], [1.544, 6.324, 19.406], [3.956, 2.296, 17.669], [3.989, 8.175, 22.749], [5.49, 4.758, 16.737], [1.689, 10.067, 17.213], [7.016, 4.471, 15.657], [5.638, 6.409, 17.501], [5.421, 9.788, 20.596], [5.279, 9.33, 14.873], [7.443, 10.66, 17.09], [9.412, 8.886, 16.318], [2.412, 1.794, 15.312], [6.995, 6.484, 18.973], [3.825, 0.335, 13.482], [1.025, 2.655, 16.179], [0.911, 6.372, 16.656], [4.319, 7.738, 17.533], [3.74, 8.385, 12.921], [1.344, 1.133, 12.393], [8.213, 3.028, 17.624], [3.193, 0.901, 19.021], [0.133, 9.781, 20.721], [8.443, 1.568, 16.52], [1.998, 2.913, 17.75], [2.54, 4.422, 12.832], [4.019, 2.518, 14.653], [-0.237, 4.184, 15.857], [9.951, 7.452, 17.206], [1.33, 3.022, 19.56], [4.142, 3.729, 16.084], [0.189, 10.037, 15.944], [5.904, 10.138, 16.362], [8.642, 4.579, 16.775]]}, "run_times": ["melt and quench of 2 cells with the learned potential PET-MAD, 64 runs (174 atoms): 2,351 to 6,699 s each on 4 vCPUs (AMD EPYC, Intel Xeon).", "r²SCAN relaxation, 128 runs (174 atoms): 99 to 1,350 s each on 16 vCPUs (AMD EPYC, Intel Xeon).", "HSE06 single point, 4 runs (174 atoms): 418 to 975 s each on 16 vCPUs (AMD EPYC, Intel Xeon)."]}